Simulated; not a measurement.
{"series": "recombinative desorption, as the face changes (reaction: F* + H* → HF(g); crystal: Si; cover of the other sites: H)", "what_changes": "the face", "about": "These values are gathered from the members' own records, and the series may have further members that aren't given here. A pair of members is compared in the methods that have both. The methods disagree on it if two put it in opposite orders, each by more than any stated margin, and it's otherwise too close to tell if one is within that margin. Signs are counted likewise. A percentage is null where the mean size is within the margin. Agreement between methods doesn't show that they're right.", "quantities": [{"quantity": "the reaction energy, in eV", "methods_and_checks": [{"for": ["(110), at two bonded surface atoms (Si–F and Si–H)"], "about": "Plane-wave PAW DFT on slabs in the DFT code, with no zero-point terms. A learned potential proposed the structures, r²SCAN+rVV10 converged them, and any other method is a single point on those. This sort of step missed our check against measurements. Against 6 measured barriers to the desorption of H₂ from Si, Ge and diamond, and of HCl and HBr from Ge, with zero-point terms added and the lowest of our mechanisms for each, r²SCAN+rVV10 was off by 0.33 eV on average (15% of their mean size), and too high in 4. On the same structures the error was 0.34 eV (15%) in HSE06-D3(BJ), 0.43 eV (19%) in rev-vdW-DF2, 0.49 eV (21%) in RPBE. Of 8 differences over 0.3 eV between those cases, r²SCAN+rVV10 had the right sign in 8, and was off by 0.63 eV (39%) on average. Most of the references rest on desorption peaks with an assumed prefactor, and are uncertain by about 15%. The largest misses, on diamond, are each for one mechanism. RPBE has no dispersion term, so can put a state that dispersion binds, as it does a large adsorbed molecule, far too high. The methods' agreement is therefore also counted without it. A value “on a cluster” is a hybrid's on the slab, corrected to the named method on a cluster that is cut from it, and so isn't independent of that hybrid's."}, {"for": ["(111), at two neighbouring top atoms (Si–F and Si–H)"], "about": "Plane-wave PAW DFT on slabs in the DFT code, with no zero-point terms. A learned potential proposed the structures, r²SCAN+rVV10 converged them, and any other method is a single point on those. This sort of step missed our check against measurements. Against 6 measured barriers to the desorption of H₂ from Si, Ge and diamond, and of HCl and HBr from Ge, with zero-point terms added and the lowest of our mechanisms for each, r²SCAN+rVV10 was off by 0.33 eV on average (15% of their mean size), and too high in 4. On the same structures the error was 0.34 eV (15%) in HSE06-D3(BJ), 0.43 eV (19%) in rev-vdW-DF2, 0.49 eV (21%) in RPBE. Of 8 differences over 0.3 eV between those cases, r²SCAN+rVV10 had the right sign in 8, and was off by 0.63 eV (39%) on average. Most of the references rest on desorption peaks with an assumed prefactor, and are uncertain by about 15%. The largest misses, on diamond, are each for one mechanism. RPBE has no dispersion term, so can put a state that dispersion binds, as it does a large adsorbed molecule, far too high. The methods' agreement is therefore also counted without it."}], "members": [{"member": "(110), at two bonded surface atoms (Si–F and Si–H)", "r²SCAN+rVV10": 3.31, "CCSD(T) on a cluster": 3.19, "HSE06-D3(BJ)": 3.08, "rev-vdW-DF2": 3.01, "RPBE": 2.72, "ωB97M-V on a cluster": 3.26}, {"member": "(111), at two neighbouring top atoms (Si–F and Si–H)", "r²SCAN+rVV10": 3.34, "HSE06-D3(BJ)": 3.17, "rev-vdW-DF2": 3.27, "RPBE": 2.96}], "agreement": {"margin": 0.03, "all methods but CCSD(T) on a cluster and RPBE and ωB97M-V on a cluster": {"on_each_member's_sign": {"agree": 2, "disagree": 0}, "on_each_pair's_order": {"agree": 0, "disagree": 0, "too_close_to_tell": 1}}, "all methods": {"on_each_member's_sign": {"agree": 2, "disagree": 0}, "on_each_pair's_order": {"agree": 0, "disagree": 0, "too_close_to_tell": 1}}, "HSE06-D3(BJ) against r²SCAN+rVV10": {"on_each_member's_sign": {"agree": 2, "disagree": 0}, "on_each_pair's_order": {"agree": 0, "disagree": 0, "too_close_to_tell": 1}, "mean_difference": -0.2, "mean_absolute_difference_as_percent_of_the_mean_size": 6.0, "mean_absolute_difference_in_changes_between_members_as_percent_of_their_mean_size": null}, "rev-vdW-DF2 against r²SCAN+rVV10": {"on_each_member's_sign": {"agree": 2, "disagree": 0}, "on_each_pair's_order": {"agree": 0, "disagree": 0, "too_close_to_tell": 1}, "mean_difference": -0.185, "mean_absolute_difference_as_percent_of_the_mean_size": 5.6, "mean_absolute_difference_in_changes_between_members_as_percent_of_their_mean_size": null}, "RPBE against r²SCAN+rVV10": {"on_each_member's_sign": {"agree": 2, "disagree": 0}, "on_each_pair's_order": {"agree": 0, "disagree": 0, "too_close_to_tell": 1}, "mean_difference": -0.485, "mean_absolute_difference_as_percent_of_the_mean_size": 14.6, "mean_absolute_difference_in_changes_between_members_as_percent_of_their_mean_size": null}}}]}